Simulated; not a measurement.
{"formula": "Ba2CeNpS6", "space_group": "P2_1/c", "property": "magnetic ground state among collinear orders", "method": {"name": "r²SCAN+rVV10", "program": "dft", "known_error": "On compounds of Ce, Yb and the actinides in our tests, it told rightly whether a magnet has a net moment or is an antiferromagnet in 29 of 41, and gave moments to 30 of 43 that have no magnetic order."}, "notes": ["The moments are spins alone, and a site's is that within a sphere whose radius is about 0.4 of its atom's shortest bond.", "A label such as S1 counts that element's sites, in the structure's order.", "The values with spin–orbit coupling rest on a further run, with no atom moved and the spins started along c. All the others leave it out. A small change in an actinide's spin doesn't show that the coupling matters little.", "r²SCAN leaves the 4f electron of trivalent Ce at the Fermi level, which can make an insulator a metal. A partly filled 4f shell has several states in r²SCAN, and a calculation can end in one that is up to 0.1 eV per atom above the lowest.", "A partly filled 5f shell has several states in r²SCAN, and a calculation can end in one that is up to 0.1 eV per atom above the lowest, with another gap and another ranking of the magnetic orders.", "The moments on neptunium are the spins alone, without the orbital moment, which opposes the spin and is usually as large or larger. The real moments on neptunium, and their order, may be quite different, or they may vanish.", "r²SCAN puts the filled 5f levels of neptunium too high and the empty ones too low, so the real gap may be much wider than r²SCAN's.", "With spin–orbit coupling a gap in r²SCAN+rVV10 is usually too narrow, so it needn't be nearer the real one than the gap without."], "caution": "Some of these results are doubtful; see the notes after them.", "structure": {"cell": {"a": 7.21, "b": 7.482, "c": 12.627, "beta": 124.82}, "sites": [["Ba", "4e", 0.2669, 0.0618, 0.75], ["Ce", "2a", 0, 0, 0], ["Np", "2d", 0.5, 0, 0.5], ["S", "4e", 0.1632, 0.0214, 0.2515], ["S", "4e", 0.2483, 0.7003, 0.0465], ["S", "4e", 0.3481, 0.2035, 0.0464]], "relaxed_in": "r²SCAN+rVV10", "starting_structure": "a calculated one from the Alexandria database"}, "values": {"magnetic_order": "ferromagnetic", "kind_of_order_is_decided_in_this_method": false, "net_moment_μB_per_formula_unit": 3.0, "magnetisation_T": 0.13, "site_moments_μB": {"Ce": 0.05, "Np": 2.88, "S1": -0.03, "S2": -0.03, "S3": -0.03}, "with_spin_orbit": {"sizes_of_spin_moments_μB": {"Np": 2.71}, "net_spin_moment_μB_per_formula_unit": 2.86}, "without_it_on_the_same_k_points": {"sizes_of_spin_moments_μB": {"Np": 2.88}, "net_spin_moment_μB_per_formula_unit": 3.0}, "list_of_orders": [{"order": "parallel spins", "energy_meV_per_magnetic_atom": 0}, {"order": "spins opposed in none of the Np–Np pairs at 7.21 Å, half at 7.34 Å and none at 7.48 Å", "energy_meV_per_magnetic_atom": 0.2}, {"order": "spins opposed in none of the Np–Np pairs at 7.21 Å, all at 7.34 Å and none at 7.48 Å", "energy_meV_per_magnetic_atom": 0.3}, {"order": "spins opposed in all of the Np–Np pairs at 7.21 Å, half at 7.34 Å and none at 7.48 Å", "energy_meV_per_magnetic_atom": 0.5}]}, "ground_state": {"method": "r²SCAN+rVV10", "program": "dft", "energy_above_hull_meV_per_atom": 8}, "notes_on_the_results": {"notes": ["By their coarse meshes of k-points, the list's energies can be several meV off.", "The magnetic order is undecided, since the lowest states are too close to rank with confidence. One of them has opposed spins and no net moment, and the values are for another. The spins lie 7.2 Å or more apart and hardly couple, so they would be paramagnetic at all but the lowest temperatures.", "This is the lowest state found from nine collinear starts. The list's distances and energies, per Np, are from rougher runs with fewer k-points, on the structure relaxed from parallel spins. With the full k-points, and relaxed only where that promised a gain, the best other state of short period (spins opposed in none of the pairs at 7.21 Å, all at 7.34 Å and none at 7.48 Å) lies 0.3 meV per Np higher. An order that turns over less often, as with two layers up and two down, or unevenly, as with one spin in four, lies closer to parallel spins, at +0.3 meV per Np with the full k-points, but isn't counted as the best other state. The gap depends on the order: in r²SCAN+rVV10 and on the same k-points, another state, with opposed spins and no net moment, has a gap that is 0.09 eV wider. The list leaves out further states, from +0.5 up.", "Its Ce comes out tetravalent, with no moment, which is doubtful in a compound without N, O, F or Cl: in our tests Ce was trivalent in all 30 such compounds that had a gap and a measured structure, though most of their formulas ask for that. So the real crystal, if it exists, may have moments on Ce, and then a narrower gap or none, whatever the method's usual error."]}}